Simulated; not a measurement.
{"material": "amorphous Ta₆₄La₂₂Hf₁₄ oxide", "family": "optical oxide films and glasses", "design": {"base": "Ta", "second": "Hf", "second_percent": 14, "third": "La", "third_percent": 22, "fourth": null, "fourth_percent": 0}, "nominal_atomic_percent": {"Hf": 4.36, "La": 6.85, "O": 68.85, "Ta": 19.94}, "method": "One cell of this glass, which learned potentials quenched from the melt and DFT then relaxed. One cell's values scatter about the glass's. Springs kept the hot anions from pairing. So fast a quench leaves more disorder than a real glass has, and the composition may really crystallise or unmix. VASP then calculated the cells in r²SCAN+rVV10 at one k-point, without spin. A cell counts as relaxed if no force is over 0.15 eV/Å. A learned potential proposes how the ions follow a strain or a field, and directions in which it slides are pinned. That can leave one cell's modulus a fifth too high. The moduli are Voigt's averages, an upper bound. Neighbours are counted within 1.32 times the cation's usual distance to its three nearest anions, and their means are over the cations. The mean bond length averages each kind of bond's median. The formation energy is from the elements' crystals and molecules, whose runs had their own cutoff and k-meshes, with no correction. The electrons' responses are plain r²SCAN's. The spectrum is of independent electrons on a finer mesh, with the empty bands raised by HSE06's shift. Tauc's line is fitted where α is 30,000 to 200,000 per cm, and no gap is given where it ends well below the cells' lowest transitions. The index is at 633 nm, from ε∞ in a finite field, with that spectrum's dispersion.", "check_against_measurements": {"summary": "Against measurements on dense films and bulk glasses of oxides and oxynitrides, this method's mean error, and its root-mean-square error in a change, were: density 1% low and 5% (45 cases); Young's modulus 18% low and 21% (29 cases); index 1% high and 3% (34 cases); dielectric constant κ 3% low and 37% (76 cases); Tauc gap 13% low and 23% (31 cases, and 1 with no value). Over amorphous materials of all sorts, they were 1% high and 2% for 50 bond lengths, and 1% high and 13% for 53 coordination numbers. No formation energy or thermal conductivity was compared.", "properties": {"density": {"bar": "met", "least_change_taken_as_resolved": "12%"}, "Young's modulus": {"bar": "missed, with an error in a change of 21% (23% among films), against a bar of 11% and 64% for predicting no change", "least_change_taken_as_resolved": "26%"}, "refractive index": {"bar": "missed, with an error in a change of 4.1% among films, against a bar of 3.5% and 19% for predicting no change", "least_change_taken_as_resolved": "7%"}, "dielectric constant κ": {"bar": "missed, with an error in a change of 37% (45% among films), against a bar of 15% and 90% for predicting no change", "least_change_taken_as_resolved": "57%"}, "Tauc gap": {"bar": "missed, with an error in a change of 23%, against a bar of 9% and 39% for predicting no change", "least_change_taken_as_resolved": "26%"}, "mean bond length": {"bar": "missed, with an error in a change of 2.7% among films, against a bar of 2% and 22% for predicting no change", "least_change_taken_as_resolved": "4%"}, "mean coordination number": {"bar": "missed, with an error in a change of 13% (15% among films), against a bar of 10% and 69% for predicting no change", "least_change_taken_as_resolved": "17%"}}}, "atoms_in_the_cell": {"Hf": 4, "La": 7, "O": 71, "Ta": 21}, "density_g_per_cm3": 7.762, "youngs_modulus_gpa": 91.467, "mean_coordination": 6.25, "mean_bond_length_angstrom": 2.148, "formation_energy_ev_per_atom": -3.281, "bulk_modulus_gpa": 74.789, "shear_modulus_gpa": 35.284, "failures": [], "structure_from_the_learned_potential": {"cubic_cell_side_angstrom": 11.269, "positions_angstrom": {"Hf": [[8.635, 3.194, 5.213], [7.919, 10.139, 0.619], [7.6, 6.465, 6.689], [0.036, 10.391, 2.044]], "La": [[1.548, 5.37, 9.364], [3.443, 3.381, 2.092], [5.121, 7.244, 3.75], [3.164, 1.809, 7.864], [1.354, 4.851, 5.366], [4.594, 10.574, 1.945], [5.85, 7.581, 11.197]], "O": [[6.348, 2.826, 8.869], [5.446, 5.826, 9.015], [8.656, 10.318, 6.808], [0.692, 8.711, 6.567], [10.905, 3.648, 9.305], [6.747, 8.082, 7.578], [9.089, 3.449, 7.632], [1.438, 3.531, 7.455], [4.398, 8.204, 8.999], [6.565, 6.046, 2.076], [3.64, 0.785, 5.544], [2.165, 2.553, 4.461], [7.403, 3.044, 1.732], [5.027, 4.234, 0.318], [9.47, 8.626, 8.733], [8.594, 1.441, 4.072], [2.928, 6.059, 7.459], [9.766, 5.456, 1.612], [6.796, 0.455, 1.167], [9.175, 0.247, 10.791], [7.347, 0.132, 8.678], [9.085, 9.706, 4.479], [2.794, 7.18, 10.858], [0.858, 1.156, 6.625], [4.576, 9.671, 11.086], [8.376, 5.837, 8.461], [9.391, 10.33, 1.902], [0.809, 6.505, 1.363], [7.551, 7.139, 4.634], [6.488, 2.802, 4.452], [9.586, 7.711, 2.559], [8.648, 2.721, 10.083], [0.044, 8.75, 0.561], [3.642, 0.66, 9.948], [10.643, 3.277, 5.686], [2.296, 10.104, 5.078], [3.641, 7.853, 2.004], [1.955, 10.024, 9.826], [0.519, 0.314, 3.603], [2.858, 1.372, 1.131], [7.331, 4.515, 6.105], [10.545, 3.016, 0.664], [0.735, 7.571, 9.201], [1.812, 4.218, 0.331], [7.078, 9.386, 10.076], [5.508, 6.103, 6.111], [10.001, 1.262, 8.489], [9.301, 7.442, 6.38], [10.412, 5.85, 10.529], [1.038, 8.838, 3.008], [2.144, 10.096, 1.09], [4.438, 4.771, 3.97], [4.984, 1.662, 2.7], [1.032, 4.22, 2.968], [0.196, 0.564, 0.628], [11.124, 7.141, 4.647], [2.595, 6.941, 4.666], [7.89, 4.999, 11.067], [6.202, 10.675, 6.042], [4.148, 8.407, 6.337], [8.583, 4.451, 3.656], [4.03, 10.693, 7.699], [0.062, 5.874, 7.322], [6.78, 11.074, 3.678], [3.551, 3.68, 9.3], [6.435, 9.032, 1.566], [4.676, 9.522, 4.038], [7.92, 1.561, 6.453], [0.999, 1.478, 9.76], [4.448, 3.352, 6.601], [8.519, 7.956, 0.178]], "Ta": [[10.112, 7.294, 0.729], [9.144, 4.66, 9.661], [6.829, 1.524, 2.773], [7.862, 9.452, 8.333], [10.988, 2.701, 7.519], [4.368, 10.277, 5.75], [10.952, 7.667, 7.747], [4.461, 6.989, 7.543], [1.695, 0.854, 4.963], [9.292, 7.871, 4.391], [5.237, 4.116, 9.785], [0.298, 4.519, 1.344], [7.96, 1.821, 8.412], [1.995, 0.428, 11.064], [7.93, 4.824, 1.867], [1.422, 8.335, 4.777], [3.737, 9.961, 9.444], [7.924, 11.159, 5.241], [5.498, 4.118, 5.374], [2.056, 7.998, 1.0], [10.363, 1.632, 10.541]]}}, "structure_relaxed_by_dft": {"cubic_cell_side_angstrom": 11.231, "positions_angstrom": {"Hf": [[8.628, 3.18, 5.108], [7.819, 10.051, 0.611], [7.597, 6.451, 6.627], [11.204, 10.328, 2.081]], "La": [[1.561, 5.346, 9.349], [3.414, 3.389, 2.097], [5.179, 7.262, 3.712], [3.2, 1.858, 7.852], [1.374, 4.853, 5.388], [4.532, 10.576, 1.963], [5.639, 7.517, 11.193]], "O": [[6.326, 2.814, 8.83], [5.431, 5.845, 8.99], [8.649, 10.248, 6.787], [0.72, 8.644, 6.581], [10.873, 3.612, 9.316], [6.684, 8.045, 7.51], [9.051, 3.468, 7.701], [1.451, 3.523, 7.47], [4.345, 8.205, 8.958], [6.526, 6.031, 2.045], [3.638, 0.812, 5.503], [2.139, 2.586, 4.492], [7.373, 3.0, 1.678], [4.989, 4.309, 0.367], [9.417, 8.589, 8.758], [8.613, 1.429, 4.001], [2.936, 6.042, 7.429], [9.687, 5.439, 1.515], [6.704, 0.427, 1.141], [9.091, 0.198, 10.736], [7.259, 0.105, 8.618], [9.216, 9.7, 4.456], [2.872, 7.125, 10.855], [0.849, 1.145, 6.645], [4.54, 9.67, 11.068], [8.321, 5.847, 8.404], [9.295, 10.286, 1.885], [0.791, 6.476, 1.297], [7.571, 7.157, 4.585], [6.509, 2.755, 4.437], [9.634, 7.675, 2.531], [8.607, 2.679, 10.07], [0.048, 8.744, 0.549], [3.61, 0.7, 9.937], [10.595, 3.28, 5.712], [2.285, 10.093, 5.077], [3.616, 7.833, 2.017], [1.952, 9.993, 9.794], [0.515, 0.325, 3.596], [2.809, 1.366, 1.165], [7.362, 4.505, 6.037], [10.473, 2.96, 0.72], [0.759, 7.561, 9.229], [1.774, 4.174, 0.334], [6.978, 9.3, 10.025], [5.513, 6.083, 6.061], [9.95, 1.236, 8.471], [9.307, 7.425, 6.356], [10.34, 5.838, 10.433], [1.037, 8.784, 3.013], [2.128, 10.055, 1.111], [4.482, 4.759, 3.9], [4.964, 1.671, 2.715], [1.013, 4.242, 2.978], [0.157, 0.509, 0.643], [11.145, 7.062, 4.652], [2.63, 6.896, 4.659], [7.756, 4.931, 10.94], [6.234, 10.633, 6.009], [4.12, 8.413, 6.31], [8.567, 4.436, 3.566], [4.063, 10.72, 7.672], [0.029, 5.838, 7.372], [6.82, 11.0, 3.651], [3.609, 3.709, 9.291], [6.348, 8.965, 1.601], [4.668, 9.52, 4.022], [7.989, 1.549, 6.415], [0.953, 1.46, 9.744], [4.432, 3.376, 6.548], [8.439, 7.931, 0.203]], "Ta": [[10.065, 7.282, 0.66], [9.094, 4.62, 9.56], [6.819, 1.493, 2.744], [7.8, 9.403, 8.302], [10.961, 2.679, 7.531], [4.389, 10.278, 5.735], [10.908, 7.646, 7.78], [4.473, 6.99, 7.504], [1.682, 0.863, 4.969], [9.338, 7.845, 4.364], [5.298, 4.144, 9.801], [0.258, 4.486, 1.349], [7.927, 1.794, 8.386], [1.956, 0.412, 11.047], [7.867, 4.795, 1.773], [1.462, 8.297, 4.786], [3.742, 9.978, 9.411], [7.974, 11.112, 5.204], [5.515, 4.115, 5.324], [2.037, 7.979, 0.993], [10.292, 1.59, 10.532]]}}, "run_times": ["melt and quench on the learned potential PET-MAD-S 1.6 (with VASP's single points, to correct its pressure), 6 runs (96 to 103 atoms): 8,131 to 13,511 s each on 4 vCPUs (AMD EPYC).", "r²SCAN+rVV10 relaxation in VASP, 6 runs (96 to 103 atoms): 2,037 to 11,901 s each on 16 vCPUs (AMD EPYC, Intel Xeon).", "r²SCAN response to a field in VASP, 4 runs (96 to 103 atoms): 1,927 to 4,122 s each on 16 vCPUs (AMD EPYC, Intel Xeon).", "r²SCAN+rVV10 force constants in VASP, 4 runs (96 to 103 atoms): 960 to 1,622 s each on 16 vCPUs (AMD EPYC, Intel Xeon).", "r²SCAN+rVV10 elastic constants in VASP, 6 runs (96 to 103 atoms): 1,303 to 3,896 s each on 16 vCPUs (AMD EPYC, Intel Xeon).", "HSE06 levels in VASP, 4 runs (96 to 103 atoms): 327 to 569 s each on 16 vCPUs (AMD EPYC, Intel Xeon).", "r²SCAN optical spectrum in VASP, 4 runs (96 to 103 atoms): 979 to 1,343 s each on 16 vCPUs (AMD EPYC).", "a step, with no result: 8,186 s on 16 vCPUs (AMD EPYC)."]}